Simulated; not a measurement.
{"formula": "TlFe3(CO3)4", "space_group": "C2", "property": "magnetic ground state among collinear orders", "method": {"name": "r²SCAN+U (U = 2.5 eV on Fe)", "program": "dft", "known_error": "On oxides and halides with a U in our tests, it told rightly whether a magnet has a net moment or is an antiferromagnet in 158 of 184, missed measured ordered moments by 0.3 μB on average, and gave an order to 10 of 11 that really have none. Its competing phases and elements may have used any of our builds. Put on one zero, their energies agreed within 0.13 meV per atom in nine of ten, but about one magnetic run in fifty ended in another state."}, "notes": ["The moments are spins alone, and a site's is that within a sphere whose radius is about 0.4 of its atom's shortest bond.", "A label such as Fe1 counts that element's sites, in the structure's order.", "The values with spin–orbit coupling rest on a further run, with no atom moved and the spins started along c. All the others leave it out.", "In our tests on oxides, the gap in r²SCAN with a U missed measured ones by 0.5 eV on average, and was about as often too wide as too narrow.", "With a U, an order of the d orbitals can distort a crystal far more than it really does."], "caution": "Some of these results are doubtful; see the notes after them.", "structure": {"cell": {"a": 7.963, "b": 9.474, "c": 6.203, "beta": 108.3}, "sites": [["Tl", "2a", 0, 0, 0], ["Fe", "2a", 0, 0.442, 0], ["Fe", "4c", 0.227, 0.7579, 0.5465], ["C", "2b", 0, 0.0239, 0.5], ["C", "2b", 0, 0.4788, 0.5], ["C", "4c", 0.2207, 0.7166, 0.0423], ["O", "2b", 0, 0.6115, 0.5], ["O", "2b", 0, 0.8852, 0.5], ["O", "4c", 0.0495, 0.4073, 0.35], ["O", "4c", 0.1217, 0.0858, 0.4456], ["O", "4c", 0.176, 0.5865, 0.9952], ["O", "4c", 0.1913, 0.7824, 0.2013], ["O", "4c", 0.1977, 0.28, 0.0851]], "relaxed_in": "r²SCAN+U (U = 2.5 eV on Fe)", "starting_structure": "a calculated one from the Alexandria database"}, "values": {"magnetic_order": "antiferromagnetic", "kind_of_order_is_decided_in_this_method": true, "net_moment_μB_per_formula_unit": 0.0, "site_moments_μB": {"Fe1": [3.99, -3.99], "Fe2": [3.44, -3.44], "O7": [0.04, -0.04], "O3": [0.03, -0.03], "O5": [0.08, -0.08]}, "with_spin_orbit": {"sizes_of_spin_moments_μB": {"Fe": {"from": 3.44, "to": 3.99}}}, "without_it_on_the_same_k_points": {"sizes_of_spin_moments_μB": {"Fe": {"from": 3.44, "to": 3.99}}}, "list_of_orders_from_another_structure_or_filling": [{"order": "spins opposed in none of the Fe–Fe pairs at 3.42 Å, 2/3 at 4.50 Å and 2/3 at 4.87 Å", "energy_meV_per_magnetic_atom": -4.3}, {"order": "spins opposed in 1/3 of the Fe–Fe pairs at 3.42 Å, 1/3 at 4.50 Å and 2/3 at 4.87 Å", "energy_meV_per_magnetic_atom": -1.4}, {"order": "spins opposed in 1/3 of the Fe–Fe pairs at 3.42 Å, 1/3 at 4.50 Å and 1/3 at 4.87 Å", "energy_meV_per_magnetic_atom": -0.2}, {"order": "parallel spins", "energy_meV_per_magnetic_atom": 0}, {"order": "the ground state's order (spins opposed in all of the Fe–Fe pairs at 3.42 Å, 1/3 at 4.50 Å and 2/3 at 4.87 Å)", "energy_meV_per_magnetic_atom": 7.8}]}, "ground_state": {"method": "r²SCAN+U", "program": "dft", "energy_above_hull_meV_per_atom": 53}, "notes_on_the_results": {"notes": ["By their coarse meshes of k-points, the list's energies can be several meV off.", "The runs in the list of orders had another structure, spin state or filling of the orbitals than the ground state, so their energies don't measure the coupling of its spins.", "The crystal's relaxation began in space group R32 with 20 atoms in the primitive cell, and didn't keep that symmetry.", "Spins are opposed in all of the Fe1–Fe2 pairs at 3.44 Å and in all of the Fe2–Fe2 pairs at 3.48 Å.", "This is the lowest state found from ten collinear starts. The list's distances and energies, per Fe, are from rougher runs with fewer k-points, on the structure to which parallel spins first relaxed. With the two compared states relaxed and with the full k-points, this state lies 6.8 meV per Fe below parallel spins. The order that is lowest in the list ends 23 meV per Fe above this one. It seems to lack the change of structure that this one has. So that difference may be no coupling of the spins, and the pattern of the opposed spins is in doubt. The list leaves out further states, from +1.1 up.", "This order ends lower than in the list, after a relaxation that strains the crystal by up to 1.7% and shifts atoms by up to 0.18 Å.", "Parallel spins gain 20 meV per Fe by a distortion that changes the crystal's symmetry, to which an opposed order led, and the comparison allows for that.", "The electrons with a U may settle in several states, and this is the lowest that a search found in this cell. The orbitals with a U have less symmetry than the starting structure, and the atoms were free to follow. A run that starts from free atoms' orbitals, with high parallel spins, ends instead in a metal. That lies 3 meV per atom above the lowest state that a search of the orbitals finds, with both on a starting guess that a learned potential had relaxed and DFT hadn't.", "The ground state's band edges weren't searched for again with spin–orbit coupling, so its gap with that may be too wide."]}}